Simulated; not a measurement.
{"formula": "Ba2ZnH6", "space_group": "Fm-3m", "property": "orbital make-up of the electronic states", "method": {"name": "r²SCAN, with Löwdin's projections of the states", "program": "our DFT code", "known_error": "In our tests on 61 crystals, our DFT code and VASP agreed within 0.05 eV on a centre and 1 point on a share nine times in ten, but another choice of orbitals often changes a share by 10 to 60% of itself, and typically moves a centre by 0.1 eV, or by 0.3 for an early metal's d and 0.7 for a metal's p."}, "notes": ["Our DFT code projects the states on free atoms' orbitals, made orthogonal by Löwdin's method, and our own script averages over energy, so counts and shares are approximate.", "A shell's centre is the mean energy of the middle 80% of its filled states, over all its element's atoms, and its marks are the means around their 10% and 90% points. Its count includes its share of the bonds, so a formally empty shell has one too.", "In our tests against measurement (in arXiv:1505.05245 and arXiv:2007.11150), r²SCAN put the d states of Zn and Cd 1.6 to 3.2 eV too high.", "Energies are from the valence-band top, and states are counted down to −12 eV, or −17 for Ba 5p and Zn 3d. A shell may have gaps between its marks, so its centre is a mean and needn't be a level. Weight in a distant band can pull a mark far out, and the centre too.", "The shares of the highest filled and the lowest empty state are means over any states that are degenerate with them. Those within 0.3 eV can differ, since a flatter band nearby can outweigh that state.", "The rest of the states lies in shells that aren't named, such as most elements' outer s, or in no orbital, as between the atoms. At the lowest empty state it is so large that the named shells are a poor description. Most metals' empty p shells aren't projected on, so their neighbours' counts and shares take in part of that weight.", "The empty d shell of Ba is projected on for the shares, and not for the counts.", "The d shell of Ba is wide enough to take in part of the neighbours' states, so its weight in the filled states can be too high.", "These states are calculated without spin–orbit coupling, which would split Ba 5p.", "The remaining notes are on the crystal's structure and ground state.", "The gap in r²SCAN is typically 20 to 30% too narrow, by our tests."], "structure": {"cell": {"a": 7.927}, "sites": [["Ba", "8c", 0.25, 0.25, 0.25], ["Zn", "4a", 0, 0, 0], ["H", "24e", 0.2291, 0, 0]], "relaxed_in": "r²SCAN", "starting_structure": "a calculated one from the Alexandria database"}, "values": {"filled_shells": {"Ba 5p": {"electrons_per_atom": 6.0, "centre_eV": -12.88, "lower_mark_eV": -13.3, "upper_mark_eV": -12.0}, "Zn 3d": {"electrons_per_atom": 10.0, "centre_eV": -6.44, "lower_mark_eV": -6.8, "upper_mark_eV": -5.9}, "H 1s": {"electrons_per_atom": 1.6, "centre_eV": -2.77, "lower_mark_eV": -5.7, "upper_mark_eV": -0.8}}, "shares_within_0.3_eV_of_the_valence_band_top_percent": {"H 1s": 81, "Ba 5d": 8, "Zn 3d": 8, "the rest": 3}, "shares_within_0.3_eV_of_the_conduction_band_bottom_percent": {"Ba 5d": 59, "H 1s": 2, "the rest": 38}, "shares_of_the_highest_filled_state_percent": {"H 1s": 89, "Zn 3d": 8, "the rest": 3}, "shares_of_the_lowest_empty_state_percent": {"H 1s": 1, "the rest": 99}}, "ground_state": {"method": "r²SCAN", "program": "our DFT code", "energy_above_hull_meV_per_atom": 38, "magnetic_order": "none"}, "notes_on_the_results": {"notes": ["The highest energy at which Ba 5p holds most of the states is −12.38 eV, and the next band begins 5.30 eV above that."]}, "run_times": {"this_property": ["Our DFT code, r²SCAN single point with density of states, 2 runs (9 atoms, 6×6×6 k-mesh, 12×12×12 k-mesh for the density of states): 12 to 13 s each on 4 vCPUs (Intel Xeon).", "Of these, the runs added for the analysis of the shells (methods run: r²SCAN) used 48 vCPU-seconds.", "Of these, the runs added for the analysis of the band edges (methods run: r²SCAN) used 52 vCPU-seconds.", "A calculation may also rest on runs that weren't added for it."]}}